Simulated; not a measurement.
{"subject": "Diffusion of one Na adatom on Fe(110)", "series": ["Adatoms on Fe(110), in which the adatom changes", "Na adatoms on metals' bcc (110) faces, in which the substrate's metal changes"], "substrate": "The cell has Fe₆₄ and one adatom, in 9.91 × 9.91 Å at 109°, and is 21.6 Å high. It was cut from the bcc crystal (a = 2.861 Å in RPBE), with close-packed rows along x, and its lowest 32 atoms are held. In RPBE the slab's moments of over 0.3 μB are all parallel. The clean slab was relaxed in each semilocal method, also from one random shake, which found nothing lower by over 0.02 eV. No other reconstruction was tried, whatever the real face does.", "method": {"RPBE": "Plane-wave PAW in the DFT code, with a cutoff of 420 eV (the middle of a smooth one), 3 × 3 k-points centred on Γ, Gaussian smearing of 0.15 eV extrapolated to zero, and a dipole correction. Spin is collinear, with a free moment. Each site and saddle is converged to 0.03 eV/Å on DFT's own forces, and each saddle's DFT curvature along its path is negative or nearly zero, unless a doubt says otherwise. Forces had an SCF tolerance of 1e-6 eV an atom, which is looser than the default. Each energy had the default, and the program's search for lower electronic states. In a magnetic slab that search keeps the order of the slab's moments.", "r²SCAN+rVV10": "Converged in the same way at its own lattice constant (-0.2%), with a cutoff of 510 eV. Its points began at RPBE's, and it had no search of its own for other sites or paths.", "search": "The learned potential PET-OMat-S v1.0.0, corrected to this case's 9 RPBE points, proposed the structures. From 6 unlike places it found 2 sites and traced 1 path between sites, and 6 exchanges with one surface atom, of which DFT followed the lowest if it came within about 0.6 eV of the hops. Every energy here is DFT's, but which sites a saddle joins, and the stability of each point in other directions, rest on that corrected potential. An exchange that DFT didn't follow can still end far below the adatom's lowest site.", "left_out": "The energies have no zero-point or thermal part, and no spin–orbit coupling. The cell is neutral, and the surface has no defects but those named."}, "known_errors": ["Against 87 measured barriers on flat faces, mostly of metals, r²SCAN+rVV10's median error is 26% (0.08 eV), more often too high than too low, which misses our mark of 20%. Between cases that share an adatom or a substrate and differ by over 0.1 eV, it has the right order in 169 of 186 pairs, with a mean error of 47% of the mean difference. The measurements have errors too, and those of different laboratories sometimes differ severalfold. On the 67 that all three have, the median errors are 25% in r²SCAN+rVV10, 26% in PBEsol and 19% in RPBE.", "Against 26 measured adsorption energies of metal atoms, nearly all on metals, r²SCAN+rVV10's median error is 26% (0.53 eV; always guessing the measured median gives 15%), and it binds too strongly in 21. That misses our mark of 10%.", "A harder search from other starts, begun on another potential, was made for 24 random cases of this sort. It changed none of 31 barriers by over 0.03 eV, and 2 more had a value in only one of the searches. Rearranged structures are only met by chance, and it met one over 0.1 eV below the usual search's lowest in 1 of those cases. In one its lowest site was 1.6 eV (20%) higher.", "In 15 random cases on flat metals, two more layers with a finer k-mesh and more vacuum changed barriers by a mean of 0.01 eV (2% of their mean size) and at most 0.03 eV, and adsorption energies by a mean of 0.04 eV (1% or less of their mean size) and at most 0.14 eV. In 1 case the larger cell gave no barrier. In one more the two cells' lowest sites were unlike structures, 2.8 eV apart.", "In 11 random cases on flat metals, a wider cell changed barriers by a mean of 0.01 eV (3% of their mean size) and at most 0.07 eV, and adsorption energies by a mean of 0.04 eV (1% of their mean size) and at most 0.11 eV. In one more the two cells' lowest sites were unlike structures, 1.1 eV apart."], "meanings": "An adsorption energy is from the clean slab and the free atom, and is negative where the atom binds. A barrier for hopping is the highest saddle on the lowest route that was found from the adatom's lowest site to a copy of it, less that site's energy. A structure counts as rearranged, and not as a site, if an atom of the slab has left its place, or if the adatom lies over 2 Å below where it would touch the slab from above (by covalent radii).", "doubts": ["Some of these results are doubtful; see the notes after them."], "energies_eV": {"barrier for hopping, in the easiest direction": {"RPBE": 0.015, "r²SCAN+rVV10": 0.008}, "adsorption energy": {"RPBE": -2.043, "r²SCAN+rVV10": -2.468}}, "rates_per_second": {"about": "At 25, 100, 250 and 400 °C, for crossing one copy of that saddle from the site that its barrier counts from, by transition-state theory with no tunnelling or recrossing. The prefactors haven't been checked against measurements, and an error of 0.1 eV in a barrier changes a rate 49-fold at 25 °C and 5.6-fold at 400 °C.", "hopping, in the easiest direction": {"prefactor": "6.2e12, 7.8e12, 1.1e13, 1.4e13 (assumed to be kT/h, so these rates may be tenfold off or more)", "RPBE": "3.5e12, 4.9e12, 7.8e12, 1.1e13", "r²SCAN+rVV10": "4.6e12, 6.1e12, 9.1e12, 1.2e13"}}, "routes_in_RPBE": {"barrier for hopping, in the easiest direction": "Routes of this height span the whole plane. On the corrected potential one of them has 2 moves, of 1.3 and 1.2 Å, and advances by (-0.8, 2.3) Å."}, "sites_and_saddles_in_RPBE": {"lowest site": {"place": "a long bridge (the lattice's own site)", "nearest_neighbours_A": "2 Fe at 3.01, 1 Fe at 3.22, 1 Fe at 3.36", "height_over_the_clean_slab's_outermost_atom_A": 2.6, "most_displaced_atom_of_the_slab": "Fe, by 0.04 Å", "adatom's_Bader_charge_e": 0.77, "adatom's_Hirshfeld_moment_muB_along_the_top_layer's": -0.07, "change_in_the_work_function_eV": -1.21, "atoms_around_the_adatom_A": "Na 0.00 0.00 0.00; Fe -0.72 -1.24 -2.65; Fe 0.93 1.10 -2.65; Fe -1.53 1.09 -2.61; Fe 1.74 -1.23 -2.59; Fe -3.19 -1.24 -2.58; Fe 0.11 3.42 -2.58"}, "saddle of the hop": {"energy_over_the_lowest_site_eV": 0.015, "place": "a short bridge", "nearest_neighbours_A": "1 Fe at 2.92, 1 Fe at 2.99", "height_over_the_clean_slab's_outermost_atom_A": 2.62, "most_displaced_atom_of_the_slab": "Fe, by 0.07 Å", "adatom's_Bader_charge_e": 0.77, "adatom's_Hirshfeld_moment_muB_along_the_top_layer's": -0.07, "change_in_the_work_function_eV": -1.24, "adatom's_rough_share_of_the_motion_along_the_path": 1.0, "atoms_around_the_adatom_A": "Na 0.00 0.00 0.00; Fe 0.37 -1.07 -2.69; Fe -0.45 1.27 -2.67; Fe -2.09 -1.06 -2.61; Fe 2.01 1.26 -2.61; Fe 2.84 -1.06 -2.60; Fe -2.92 1.27 -2.60"}}, "clean_surface": {"work_function_eV": {"RPBE": 4.62, "r²SCAN+rVV10": 4.99}, "top_layer's_d_band_centre_from_the_Fermi_level_eV": {"RPBE": {"Fe": -0.7}}, "largest_Hirshfeld_moment_of_an_atom_muB": {"RPBE": 2.73, "r²SCAN+rVV10": 2.88}}, "free_atom": {"moment_muB": {"RPBE": 1.0, "r²SCAN+rVV10": 1.0}}, "notes_on_the_results": {"doubts": ["For the saddle of the hop, the program warned in r²SCAN+rVV10 that it couldn't confirm the electronic state as the lowest."]}, "run_times": ["r²SCAN+rVV10 relaxation of a bulk metal in the DFT code (1 atoms): 10 s on 8 vCPUs (AMD EPYC).", "r²SCAN+rVV10 relaxation of a clean slab (64 atoms): 313 s on 16 vCPUs (AMD EPYC).", "RPBE relaxation of a bulk metal in the DFT code (1 atoms): 7 s on 8 vCPUs (AMD EPYC).", "RPBE relaxation of a clean slab, 2 runs (64 atoms): 170 to 349 s each on 16 vCPUs (Intel Xeon).", "search for sites and paths on the learned potential PET-OMat-S v1.0.0 (65 atoms): 203 s on 8 vCPUs (AMD EPYC).", "RPBE single points that steer the search in the DFT code, 2 runs (65 atoms): 13 to 28 s each on one H100.", "search for sites and paths on the learned potential PET-OMat-S v1.0.0, corrected to the DFT points so far, 3 runs (65 atoms): 75 to 380 s each on 8 vCPUs (AMD EPYC).", "RPBE points that settle a minimum, and its search for lower states, in the DFT code, 2 runs (65 atoms): 32 to 36 s each on one H100.", "RPBE points that settle a saddle, and its search for lower states, in the DFT code (65 atoms): 31 s on one H100.", "RPBE single point of a clean slab, with the search for lower states, in the DFT code (64 atoms): 142 s on 16 vCPUs (AMD EPYC).", "RPBE states of a free atom in the DFT code (1 atoms): 10 s on 8 vCPUs (AMD EPYC).", "RPBE single points for the adatom's vibrations in the DFT code, 2 runs (65 atoms): 22 to 25 s each on one H100.", "r²SCAN+rVV10 single point of a clean slab, with the search for lower states, in the DFT code (64 atoms): 958 s on 16 vCPUs (Intel Xeon).", "r²SCAN+rVV10 states of a free atom in the DFT code (1 atoms): 128 s on 8 vCPUs (Intel Xeon).", "r²SCAN+rVV10 points that settle a minimum, and its search for lower states, in the DFT code, 2 runs (65 atoms): 56 to 64 s each on one H100.", "r²SCAN+rVV10 points that settle a saddle, and its search for lower states, in the DFT code (65 atoms): 43 s on one H100."]}